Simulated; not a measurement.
{"formula": "BaNi2P2", "space_group": "Fddd", "property": "Bader charges", "method": {"name": "r²SCAN, with Bader's analysis of the density", "program": "our DFT code", "known_error": "In our tests on over 100 crystals, our DFT code's and VASP's mean charges of an element differed by 0.01 e in the median, and by about 0.3 e at most, in perchlorates, where our DFT code's match a calculation with all the electrons."}, "notes": ["A Bader charge is not an oxidation state: in a salt it's usually smaller, and in an alloy it also counts how the atoms share the space.", "Our own script averages the atoms' charges, and gives any maximum of the density on a bond between two like atoms of a non-metal or metalloid to those atoms.", "Electrons between the atoms, as in an electride, count as an atom's unless the density has a maximum there."], "caution": "The crystal's structure or ground state is in some doubt; see the notes after the results.", "structure": {"origin_choice": 2, "cell": {"a": 6.487, "b": 10.595, "c": 10.511}, "sites": [["Ba", "8a", 0.125, 0.125, 0.125], ["Ni", "16f", 0.125, 0.4986, 0.125], ["P", "16g", 0.125, 0.125, 0.4542]], "relaxed_in": "r²SCAN", "starting_structure": "a calculated one from the Alexandria database"}, "values": {"mean_charges_e": {"Ba": 1.29, "Ni": 0.05, "P": -0.69}, "mean_basin_volumes_Å3": {"Ba": 24.5, "Ni": 13.0, "P": 19.9}}, "ground_state": {"method": "r²SCAN", "program": "our DFT code", "energy_above_hull_meV_per_atom": 29, "magnetic_order": "none"}, "notes_on_the_results": {"notes": ["The remaining notes are on the crystal's structure and ground state.", "The crystal lies 29 meV per atom above another structure of this formula, one from the Materials Project in space group I4/mmm."]}, "run_times": {"this_property": ["Our DFT code, r²SCAN single point with Bader charges (10 atoms, 8×8×8 k-mesh): 44 s on 4 vCPUs (Intel Xeon)."]}}